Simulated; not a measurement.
{"formula": "TbPd2Sn", "space_group": "Fm-3m", "property": "Bader charges", "method": {"name": "r²SCAN, with Bader's analysis of the density", "program": "our DFT code", "known_error": "In our tests on ten compounds of lanthanides with 4f in the core, our DFT code's charge on the lanthanide was 0.03 to 0.08 e higher than VASP's, and no other element's differed by more."}, "notes": ["A Bader charge is not an oxidation state: in a salt it's usually smaller, and in an alloy it also counts how the atoms share the space.", "Our own script averages the atoms' charges, and gives any maximum of the density on a bond between two like atoms of a non-metal or metalloid to those atoms.", "Electrons between the atoms, as in an electride, count as an atom's unless the density has a maximum there.", "The values leave out spin–orbit coupling.", "The remaining notes are on the crystal's structure and ground state.", "A real form can lie above another if it is made at high pressure or temperature. DFT can also misrank two forms, as r²SCAN puts rutile above anatase, and hcp Co above bcc.", "Tb is calculated as trivalent, with its 4f electrons held in the core, so their moment and levels are left out. Its PAW file is pslibrary's, regenerated with an added f projector that was set by agreement with VASP.", "The ground state's values with spin–orbit coupling are our DFT code's without it, plus the changes that VASP finds in r²SCAN, since our DFT code can't add it with our PAW files that hold 4f electrons in the core."], "caution": "The crystal's structure or ground state is in some doubt; see the notes after the results.", "structure": {"cell": {"a": 6.756}, "sites": [["Tb", "4a", 0, 0, 0], ["Pd", "8c", 0.25, 0.25, 0.25], ["Sn", "4b", 0.5, 0.5, 0.5]], "relaxed_in": "r²SCAN", "starting_structure": "a measured one from the Crystallography Open Database"}, "values": {"mean_charges_e": {"Tb": 1.6, "Pd": -0.82, "Sn": 0.04}, "mean_basin_volumes_Å3": {"Tb": 15.4, "Pd": 20.3, "Sn": 21.1}}, "ground_state": {"method": "r²SCAN", "program": "our DFT code", "energy_above_hull_meV_per_atom": 22, "magnetic_order_without_4f_moments": "none"}, "notes_on_the_results": {"notes": ["The remaining notes are on the crystal's structure and ground state.", "The crystal lies 22 meV per atom above another structure of this formula, one built by analogy with a form of TbPt₂Sn, in space group P6_3/mmc."]}, "run_times": {"this_property": ["Our DFT code, r²SCAN single point with Bader charges (4 atoms, 14×14×14 k-mesh): 10 s on 4 vCPUs (AMD EPYC)."]}}